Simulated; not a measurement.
{"formula": "GeVF5", "space_group": "C2/c", "property": "infrared spectrum", "method": {"name": "r²SCAN+U (U = 1 eV on V), from the harmonic vibrations at Γ and the Born charges, with those charges from Berry phases, and with the electronic permittivity in HSE06", "program": "dft", "known_error": "In our tests of r²SCAN on 200 measured infrared and Raman lines of 41 crystals, half of the frequencies were within 1.6% and nine in ten within 7%, soft ones worst, but no intensity was compared with a measurement; none of those tests was on a magnet."}, "notes": ["In our tests HSE06's electronic permittivity was 5% below the measured one in MnO, and 7 to 25% below PBEsol+U's in four oxides.", "By symmetry, the optical modes are 8Ag + 10Bg, seen in Raman spectra alone; and 10Au + 11Bu, seen in infrared spectra alone.", "Only a few kinds of bond are examined in naming a mode's motion, so it may also stretch others.", "The lines are at their harmonic, transverse frequencies. Stability away from Γ wasn't calculated. Intensities are areas, averaged over directions and for a mole of the formula as it's written. A relative one has the largest as 100, and is null where symmetry forbids the line. Brackets give the direction of the field that is absorbed. Only the main shares of the kinetic energy are given.", "The remaining notes are on the crystal's structure and ground state.", "In our tests on five chlorides and bromides, the gap in r²SCAN with a U was up to 1.5 eV too narrow. We have tested no fluoride, whose gap may be several eV too narrow.", "r²SCAN+U can choose the wrong magnetic order, or give one to a crystal that really has none."], "caution": "Some of these results are doubtful; see the notes after them.", "values": {"infrared_active_lines": 21, "strongest_line_cm-1": 490, "its_intensity_km_per_mol": 733, "total_intensity_km_per_mol": 3309, "highest_polar_longitudinal_frequency_cm-1": 669, "lines": [{"frequency_cm-1": 9, "symmetry": "Bg", "relative_intensity": null, "raman_active": true, "kinetic_energy": "F 98%"}, {"frequency_cm-1": 31, "symmetry": "Bu (⊥ b)", "relative_intensity": 71, "raman_active": false, "kinetic_energy": "Ge 51%, F 45%", "motion": "stretches Ge–F"}, {"frequency_cm-1": 78, "symmetry": "Bu (⊥ b)", "relative_intensity": 11, "raman_active": false, "kinetic_energy": "F 47%, Ge 31%, V 22%"}, {"frequency_cm-1": 80, "symmetry": "Bg", "relative_intensity": null, "raman_active": true, "kinetic_energy": "Ge 68%, F 32%"}, {"frequency_cm-1": 116, "symmetry": "Bg", "relative_intensity": null, "raman_active": true, "kinetic_energy": "Ge 63%, F 37%"}, {"frequency_cm-1": 117, "symmetry": "Au (∥ b)", "relative_intensity": 0, "raman_active": false, "kinetic_energy": "F 81%, V 17%"}, {"frequency_cm-1": 118, "symmetry": "Ag", "relative_intensity": null, "raman_active": true, "kinetic_energy": "F 59%, Ge 41%"}, {"frequency_cm-1": 135, "symmetry": "Bg", "relative_intensity": null, "raman_active": true, "kinetic_energy": "F 84%, Ge 16%"}, {"frequency_cm-1": 139, "symmetry": "Bu (⊥ b)", "relative_intensity": 4, "raman_active": false, "kinetic_energy": "F 75%"}, {"frequency_cm-1": 161, "symmetry": "Ag", "relative_intensity": null, "raman_active": true, "kinetic_energy": "F 94%"}, {"frequency_cm-1": 166, "symmetry": "Bu (⊥ b)", "relative_intensity": 5, "raman_active": false, "kinetic_energy": "F 70%, V 24%"}, {"frequency_cm-1": 172, "symmetry": "Au (∥ b)", "relative_intensity": 5, "raman_active": false, "kinetic_energy": "F 73%, V 19%"}, {"frequency_cm-1": 191, "symmetry": "Au (∥ b)", "relative_intensity": 2, "raman_active": false, "kinetic_energy": "F 72%, V 17%"}, {"frequency_cm-1": 201, "symmetry": "Bu (⊥ b)", "relative_intensity": 26, "raman_active": false, "kinetic_energy": "F 76%, V 22%"}, {"frequency_cm-1": 208, "symmetry": "Bg", "relative_intensity": null, "raman_active": true, "kinetic_energy": "F 74%, Ge 26%"}, {"frequency_cm-1": 212, "symmetry": "Ag", "relative_intensity": null, "raman_active": true, "kinetic_energy": "F 68%, Ge 32%"}, {"frequency_cm-1": 218, "symmetry": "Au (∥ b)", "relative_intensity": 0, "raman_active": false, "kinetic_energy": "F 73%"}, {"frequency_cm-1": 220, "symmetry": "Bu (⊥ b)", "relative_intensity": 1, "raman_active": false, "kinetic_energy": "F 80%"}, {"frequency_cm-1": 243, "symmetry": "Ag", "relative_intensity": null, "raman_active": true, "kinetic_energy": "F 92%"}, {"frequency_cm-1": 253, "symmetry": "Au (∥ b)", "relative_intensity": 1, "raman_active": false, "kinetic_energy": "F 78%"}, {"frequency_cm-1": 261, "symmetry": "Bg", "relative_intensity": null, "raman_active": true, "kinetic_energy": "F 99%"}, {"frequency_cm-1": 261, "symmetry": "Bu (⊥ b)", "relative_intensity": 3, "raman_active": false, "kinetic_energy": "F 79%, V 18%"}, {"frequency_cm-1": 262, "symmetry": "Ag", "relative_intensity": null, "raman_active": true, "kinetic_energy": "F 99%"}, {"frequency_cm-1": 287, "symmetry": "Bg", "relative_intensity": null, "raman_active": true, "kinetic_energy": "F 92%"}, {"frequency_cm-1": 309, "symmetry": "Au (∥ b)", "relative_intensity": 0, "raman_active": false, "kinetic_energy": "F 91%"}, {"frequency_cm-1": 310, "symmetry": "Ag", "relative_intensity": null, "raman_active": true, "kinetic_energy": "F 100%"}, {"frequency_cm-1": 349, "symmetry": "Bu (⊥ b)", "relative_intensity": 13, "raman_active": false, "kinetic_energy": "V 45%, F 41%"}, {"frequency_cm-1": 378, "symmetry": "Au (∥ b)", "relative_intensity": 3, "raman_active": false, "kinetic_energy": "V 60%, F 27%"}, {"frequency_cm-1": 400, "symmetry": "Bg", "relative_intensity": null, "raman_active": true, "kinetic_energy": "F 90%", "motion": "stretches Ge–F and V–F"}, {"frequency_cm-1": 405, "symmetry": "Bu (⊥ b)", "relative_intensity": 39, "raman_active": false, "kinetic_energy": "F 77%, V 19%", "motion": "stretches V–F and Ge–F"}, {"frequency_cm-1": 419, "symmetry": "Bg", "relative_intensity": null, "raman_active": true, "kinetic_energy": "F 96%", "motion": "stretches V–F"}, {"frequency_cm-1": 431, "symmetry": "Ag", "relative_intensity": null, "raman_active": true, "kinetic_energy": "F 93%", "motion": "stretches Ge–F and V–F"}, {"frequency_cm-1": 436, "symmetry": "Au (∥ b)", "relative_intensity": 55, "raman_active": false, "kinetic_energy": "V 58%, F 39%", "motion": "stretches V–F"}, {"frequency_cm-1": 472, "symmetry": "Au (∥ b)", "relative_intensity": 36, "raman_active": false, "kinetic_energy": "F 60%, V 36%", "motion": "stretches V–F"}, {"frequency_cm-1": 484, "symmetry": "Bu (⊥ b)", "relative_intensity": 73, "raman_active": false, "kinetic_energy": "F 72%, V 27%", "motion": "stretches V–F"}, {"frequency_cm-1": 490, "symmetry": "Bu (⊥ b)", "relative_intensity": 100, "raman_active": false, "kinetic_energy": "F 50%, V 47%", "motion": "stretches V–F"}, {"frequency_cm-1": 548, "symmetry": "Au (∥ b)", "relative_intensity": 4, "raman_active": false, "kinetic_energy": "F 64%, V 33%", "motion": "stretches V–F"}, {"frequency_cm-1": 558, "symmetry": "Ag", "relative_intensity": null, "raman_active": true, "kinetic_energy": "F 95%", "motion": "stretches Ge–F and V–F"}, {"frequency_cm-1": 591, "symmetry": "Bg", "relative_intensity": null, "raman_active": true, "kinetic_energy": "F 98%", "motion": "stretches V–F"}]}, "structure": {"cell": {"a": 7.805, "b": 7.132, "c": 7.359, "beta": 105.58}, "sites": [["Ge", "4e", 0, 0.4525, 0.25], ["V", "4a", 0, 0, 0], ["F", "4e", 0, 0.9135, 0.25], ["F", "8f", 0.0716, 0.2586, 0.1087], ["F", "8f", 0.2417, 0.0687, 0.5486]], "relaxed_in": "r²SCAN+U (U = 1 eV on V)", "starting_structure": "a calculated one from the Alexandria database"}, "ground_state": {"method": "r²SCAN+U", "program": "dft", "energy_above_hull_meV_per_atom": 35, "magnetic_order": "ferromagnetic", "kind_of_order_is_decided_in_this_method": false}, "notes_on_the_results": {"notes": ["The Born charges, as means over directions and each element's atoms, are 2.86 for Ge, 3.74 for V and −1.32 for F. A line's dipole needn't follow from the mean Born charges, since their principal values run from 2.21 to 3.79 for Ge, from 3.01 to 4.37 for V and from −3.08 to −0.54 for F.", "The polar mode at 31 cm⁻¹ is so soft that a small error in the forces would move it far.", "The lowest vibration at Γ, at 9 cm⁻¹, is too near zero to tell whether the crystal would distort.", "The remaining notes are on the crystal's structure and ground state.", "The magnetic order is undecided, since the lowest states are too close to rank with confidence.", "The gap depends on the order: in r²SCAN+U and on the same k-points, another state, with opposed spins and no net moment, has a gap that is 0.10 eV wider."]}, "run_times": {"this_property": ["r²SCAN+U finite-difference Γ-point phonons with their ground state, 2 runs (14 atoms, spin-polarised): 6.6 min (147 k-points) and 16 min (484 k-points) on 16 vCPUs (AMD EPYC).", "r²SCAN+U single point with Berry-phase polarisation, 22 runs (14 atoms, 245 k-points, spin-polarised): 19 to 75 s each on 16 vCPUs (AMD EPYC), summing to 20 min.", "HSE06 single point (14 atoms, 45 k-points, spin-polarised): 3.5 min on 16 vCPUs (AMD EPYC).", "HSE06 DFPT permittivity and Born charges with their ground state (14 atoms, 45 k-points, further k-points of its own for the field's response, spin-polarised): 3.0 min on 32 vCPUs (AMD EPYC).", "Together these used 14 vCPU-hours."]}}